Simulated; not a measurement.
{"formula": "TaGe2", "space_group": "P4/nmm", "property": "electric field gradients and quadrupole couplings", "method": {"name": "r²SCAN", "program": "dft", "known_error": "In our tests on 74 crystals, 83 quadrupole couplings of various elements lay typically 10% from the measured ones, and within 25% four times in five, though small ones can be far off."}, "notes": ["The gradients are for atoms at rest. Vzz is the tensor's principal value of largest size. A coupling is the size of eQVzz/h, for the isotope's tabulated quadrupole moment Q (Stone, IAEA, INDC(NDS)-0833, 2021). A site's number counts its element's sites in the structure's order.", "Spin–orbit coupling is left out, which can move the gradients at and beside Ta. In our tests it moved some heavy elements' by next to nothing, and Bi's in Bi₂Se₃ by over half."], "caution": "Some of these results are doubtful; see the notes after them.", "values": {"sites": {"Ta": {"Vzz_1e21_V_per_m2": -11.3, "asymmetry": 0.0, "isotope": "181Ta", "quadrupole_coupling_size_MHz": 868, "highest_NQR_line_MHz": 186}, "Ge1": {"Vzz_1e21_V_per_m2": -13.5, "asymmetry": 0.0, "Vzz_axis": "along c", "isotope": "73Ge", "quadrupole_coupling_size_MHz": 64.2, "highest_NQR_line_MHz": 10.7}, "Ge2": {"Vzz_1e21_V_per_m2": -2.03, "asymmetry": 0.0, "Vzz_axis": "along c (towards a neighbouring Ta)", "isotope": "73Ge", "quadrupole_coupling_size_MHz": 9.61, "highest_NQR_line_MHz": 1.6}}}, "structure": {"origin_choice": 2, "cell": {"a": 3.545, "c": 8.064}, "sites": [["Ta", "2c", 0.25, 0.25, 0.2575], ["Ge", "2a", 0.75, 0.25, 0], ["Ge", "2c", 0.25, 0.25, 0.6007]], "relaxed_in": "r²SCAN", "starting_structure": "a calculated one from the Alexandria database"}, "ground_state": {"method": "r²SCAN", "program": "dft", "energy_above_hull_meV_per_atom": 91, "magnetic_order": "none"}, "notes_on_the_results": {"notes": ["By Löwdin's projections, Ge1's p orbital along the axis of Vzz holds 1.15 electrons, and the two across it 0.85 each on average; Ge2's p orbital along the axis of Vzz holds 0.97 electrons, and the two across it 0.93 each on average. These counts move charge from anions to cations, so they compare only between sites with like neighbours, and to about 0.03 electron. In our tests such counts followed large changes of a gradient, but not always those of about 10%.", "At Ta, a coarser mesh of k-points may change the gradient by up to a quarter, or by 0.04 × 10²¹ V/m² where it is small.", "The remaining notes are on the crystal's structure and ground state.", "Another structure of this formula, a measured one (COD 1528656) in space group P6_222, lies 65 meV per atom below the crystal."]}, "run_times": {"this_property": ["r²SCAN single point with electric field gradients (6 atoms, 3,584 k-points): 7 s on 16 vCPUs (Intel Xeon).", "r²SCAN single point with electric field gradients (6 atoms, 1,800 k-points): 15 s on 4 vCPUs (AMD EPYC).", "r²SCAN single point (6 atoms, 864 k-points): 13 s on 4 vCPUs (AMD EPYC).", "Together these used 3.7 vCPU-minutes."]}}